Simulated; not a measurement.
{"formula": "RbMgBrCl2", "space_group": "P4/mmm", "property": "relaxed structure and formation energy", "method": {"name": "r²SCAN+rVV10", "program": "dft"}, "notes": ["A learned potential took the relaxation's first steps, and DFT finished it. No distortion of lower symmetry was looked for, except any that an order of spins or orbitals brings, so the crystal may be unstable against one.", "The hull is built from a list of measured and predicted phases of these elements, in the same method. Most of those were relaxed by a learned potential and then loosely by DFT, which in a few left the potential's cell as it was.", "The formation energy is relative to bcc Rb, hcp Mg, solid Br₂ and Cl₂ molecules.", "Our list of phases has no other structure of this formula, so none was compared.", "The gap of a halide in r²SCAN+rVV10 is typically 25 to 35% too narrow, by our tests."], "structure": {"cell": {"a": 4.971, "c": 5.316}, "sites": [["Rb", "1a", 0, 0, 0], ["Mg", "1d", 0.5, 0.5, 0.5], ["Br", "1c", 0.5, 0.5, 0], ["Cl", "2e", 0, 0.5, 0.5]], "relaxed_in": "r²SCAN+rVV10", "before_relaxation": {"source": "a calculated one from the Alexandria database", "space_group": "P4/mmm", "cell": {"a": 5.056, "c": 5.429}, "sites": [["Rb", "1a", 0, 0, 0], ["Mg", "1d", 0.5, 0.5, 0.5], ["Br", "1c", 0.5, 0.5, 0], ["Cl", "2e", 0, 0.5, 0.5]]}}, "values": {"formation_energy_eV_per_atom": -2.141, "energy_above_hull_meV_per_atom": 17, "cohesive_energy_eV_per_atom": 3.49, "band_gap_eV": 4.61, "gap_is_direct": false, "least_direct_gap_eV": 4.99, "density_g_per_cm3": 3.29, "volume_Å3_per_atom": 26.28, "magnetic_order": "none", "dimensions_of_bonding": 3, "is_polar": false, "nearest_neighbours_Å": {"Mg–Cl": 2.49, "Mg–Br": 2.66, "Rb–Br": 3.52}, "neighbours": {"Rb": "4 Br at 3.52 Å and 8 Cl at 3.64 Å [RbBr₄Cl₈ cuboctahedron]", "Mg": "4 Cl at 2.49 Å and 2 Br at 2.66 Å [MgCl₄Br₂ octahedron]", "Br": "2 Mg at 2.66 Å (180° apart) and 4 Rb at 3.52 Å", "Cl": "2 Mg at 2.49 Å (180° apart) and 4 Rb at 3.64 Å"}, "lowest_mixture_of_other_formulas": [{"formula": "Rb2MgBr2Cl2", "space_group": "I4/mmm", "share_of_atoms": 0.7, "formation_energy_eV_per_atom": -2.127, "structure_is_from": "Alexandria"}, {"formula": "MgCl2", "space_group": "R-3m", "share_of_atoms": 0.3, "formation_energy_eV_per_atom": -2.229, "structure_is_from": "the Materials Project"}], "energy_above_that_mixture_meV_per_atom": 17}, "notes_on_the_results": {"notes": ["Through its 2 Br and 4 Cl, Mg shares corners with 6 Mg (Mg–Cl/Br–Mg 180°). That count leaves out Rb.", "No moments survive from a start with parallel spins.", "The band gap is indirect, from A to Γ. The least direct gap lies at Γ."], "on_the_method": {"known_error": "On compounds with a large volume per atom in our tests, it missed measured formation enthalpies by 0.06 eV per atom and volumes by 1.7% on average. Its competing phases and elements may have used any of our builds. Put on one zero, their energies agreed within 0.13 meV per atom in nine of ten, but about one magnetic run in fifty ended in another state."}}, "run_times": {"relaxation_and_ground_state": ["The learned potential PET-MAD, first guess at the structure, which DFT may not use (5 atoms): 13 s on 4 vCPUs (AMD EPYC).", "r²SCAN+rVV10 single point, 2 runs (5 atoms): 8 s (288 k-points) and 9 s (5×5×5 k-mesh, spin-polarised) on 4 vCPUs (Intel Xeon).", "r²SCAN+rVV10 relaxation (5 atoms, 5×5×5 k-mesh, 5 steps): 11 s on 4 vCPUs (Intel Xeon).", "r²SCAN+rVV10 single point with band energies, 2 runs (5 atoms, 5×5×5 k-mesh): 7 s (bands at 15 k-points) and 9 s (bands at 68 k-points) on 4 vCPUs (Intel Xeon).", "Together these used 3.8 vCPU-minutes."]}}